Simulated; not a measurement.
{"formula": "TaC", "space_group": "Fm-3m", "property": "relaxed structure and ground state", "method": {"name": "r²SCAN", "program": "ABINIT 10.8.3", "in_general": "The crystal is relaxed with density functional theory in ABINIT, a plane-wave PAW code, using r²SCAN, a meta-GGA functional, with spin. DFT starts from a learned potential's guess (PET-MAD or PET-OMat) where that lies near the starting structure, and from the starting structure too where the guess goes far. A few collinear magnetic orders are tried wherever a moment survives, and the relaxation keeps the starting symmetry unless such an order lowers it. All this is at 0 K, for perfectly ordered crystals, without zero-point energy, spin–orbit coupling, a Hubbard U or long-range dispersion forces. ABINIT's PAW files are the JTH set, which was made with PBE."}, "structure": {"cell": {"a": 4.465}, "sites": [["Ta", "4a", 0, 0, 0], ["C", "4b", 0.5, 0.5, 0.5]], "relaxed_in": "r²SCAN", "starting_structure": "a measured one from the Crystallography Open Database", "before_relaxation": {"space_group": "Fm-3m", "cell": {"a": 4.454}, "sites": [["Ta", "4a", 0, 0, 0], ["C", "4b", 0.5, 0.5, 0.5]]}}, "values": {"volume_Å3_per_atom": 11.13, "density_g_per_cm3": 14.4, "formation_energy_eV_per_atom": -0.667, "band_gap_eV": 0.0, "magnetic_order": "none"}, "measured": ["Measured at an unlisted temperature: a = 4.454 Å (Wyckoff, Crystal Structures, volume 1, 1963; COD 9008731). The relaxed volume is 0.7% larger."], "notes_on_the_results": {"notes": ["Relaxed TaC: space group Fm-3m, 2 atoms in the primitive cell, 11.13 Å³ per atom, 14.40 g/cm³", "Neighbours: Ta has 6 C at 2.23 Å and 12 Ta at 3.16 Å [TaC₆ octahedron]. C has 6 Ta at 2.23 Å.", "Formation energy: −0.667 eV per atom, from bcc Ta (space group Im-3m) and graphite (space group P6_3/mmc).", "Magnetism: no moments. No lower state came from starting with parallel spins.", "Band gap (r²SCAN): none, so it is a metal. The density of states at the Fermi level, averaged over about 0.1 eV, is 0.30 per eV per atom."]}, "run_times": {"this_calculation": ["ABINIT, r²SCAN single point, 3 runs (2 atoms, light settings): from 24 s (12×12×12 k-mesh) to 57 s (6×6×6 k-mesh, spin-polarised) on 16 vCPUs, summing to 2.0 min.", "The learned potential PET-OMat, finite-difference Hessian to precondition DFT's relaxation, 2 runs (2 atoms): 7 to 10 s each on 4 vCPUs.", "ABINIT, r²SCAN relaxation, 2 runs (2 atoms, 2 steps): 36 s (13×13×13 k-mesh) and 48 s (17×17×17 k-mesh) on 16 vCPUs (Intel Xeon).", "ABINIT, r²SCAN single point with band energies (2 atoms, 2,000 k-points, bands at 177 k-points): 37 s on 16 vCPUs (AMD EPYC).", "Together these used 66 vCPU-minutes."]}}